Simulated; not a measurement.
{"formula": "CoF2", "space_group": "Pbcn", "property": "magnetic ground state among collinear orders", "method": {"name": "r²SCAN+U (U = 2.3 eV on Co)", "program": "dft", "known_error": "On oxides and halides with a U in our tests, it told rightly whether a magnet has a net moment or is an antiferromagnet in 158 of 184, missed measured ordered moments by 0.3 μB on average, and gave an order to 10 of 11 that really have none. Its competing phases and elements may have used any of our builds. Put on one zero, their energies agreed within 0.13 meV per atom in nine of ten, but about one magnetic run in fifty ended in another state."}, "notes": ["The moments are spins alone, and a site's is that within a sphere whose radius is about 0.4 of its atom's shortest bond.", "In our tests on five chlorides and bromides, the gap in r²SCAN with a U was up to 1.5 eV too narrow. We have tested no fluoride, whose gap may be several eV too narrow."], "caution": "Some of these results are doubtful; see the notes after them.", "structure": {"cell": {"a": 4.527, "b": 5.775, "c": 5.301}, "sites": [["Co", "4c", 0, 0.1446, 0.25], ["F", "8d", 0.2316, 0.1199, 0.5829]], "relaxed_in": "r²SCAN+U (U = 2.3 eV on Co)", "starting_structure": "a calculated one from the Alexandria database"}, "values": {"magnetic_order": "antiferromagnetic", "kind_of_order_is_decided_in_this_method": true, "net_moment_μB_per_formula_unit": 0.0, "site_moments_μB": {"Co": [2.64, -2.64]}, "list_of_orders": [{"order": "the ground state's order (spins opposed in none of the Co–Co pairs at 3.14 Å, all at 3.67 Å and none at 4.88 Å)", "energy_meV_per_magnetic_atom": -13.7}, {"order": "spins opposed in half of the Co–Co pairs at 3.14 Å, all at 3.67 Å and half at 4.88 Å", "energy_meV_per_magnetic_atom": -9.8}, {"order": "spins opposed in none of the Co–Co pairs at 3.14 Å, half at 3.67 Å and none at 4.88 Å", "energy_meV_per_magnetic_atom": -7.4}, {"order": "spins opposed in none of the Co–Co pairs at 3.14 Å, half at 3.67 Å and all at 4.88 Å", "energy_meV_per_magnetic_atom": -7.1}, {"order": "spins opposed in all of the Co–Co pairs at 3.14 Å, none at 3.67 Å and all at 4.88 Å", "energy_meV_per_magnetic_atom": -6.4}, {"order": "parallel spins", "energy_meV_per_magnetic_atom": 0}]}, "ground_state": {"method": "r²SCAN+U", "program": "dft", "energy_above_hull_meV_per_atom": 14}, "notes_on_the_results": {"notes": ["By their coarse meshes of k-points, the list's energies can be several meV off.", "The crystal lies 14 meV per atom above another structure of this formula, a measured one (COD 2103614) in space group P4_2/mnm.", "Spins are parallel out to 3.13 Å, and opposed in all of the Co–Co pairs at 3.67 Å and in all at 3.69 Å. The spins form alternating (100) layers, 2.3 Å apart.", "This is the lowest state found from 15 collinear starts. The list's distances and energies, per Co, are from rougher runs with fewer k-points, on the structure relaxed from parallel spins. With the two compared states relaxed and with the full k-points, this state lies 14.0 meV per Co below parallel spins. The list leaves out further states, from −6.7 up.", "The electrons with a U may settle in several states, and this is the lowest that a search found in this cell."]}}